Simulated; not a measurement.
{"material": "amorphous SiO₂/largely crystalline HfO₂ with an oxide layer of 50% B and 50% Ce", "family": "dipole layers between amorphous silica and largely crystalline hafnia", "design": {"dopant": "B", "codopant": "Ce", "share": 50}, "added_cations_1e14_per_cm2": {"B": 3.63, "Ce": 3.63}, "method": "Learned potentials made this structure. NEP89 quenched the two films, and PET-MAD relaxed them, and then, with every mass set to 25 u, melted the middle of the stack at 5000 K, held it at 3200 K for 4.5 ps, cooled it to 1400 K in 9 ps and then to 100 K, and relaxed it. r²SCAN at 500 eV (PAW, Γ point, dipole correction) then relaxed it for up to 12 steps, towards 0.12 eV/Å. Atoms tagged 0 stayed where the potentials put them, and those tagged 2 moved as one body. The undoped stacks' and crystalline oxides' values were calculated beforehand in the DFT code, with the same PAW files. A threshold shift is the vacuum step of a blank, which is the same stack with a layer of HfO₂, less this stack's.", "check_against_measurements": "This method missed its check: for six elements, differences between mean shifts were 0.32 V off, where 0.25 was allowed and predicting no change gives 0.44. That supports a large change's direction, and not its size. The other quantities are unchecked. No measured shift was compared for B. No measured shift was compared for Ce.", "limits": "There is no silicon channel, gate metal or fixed charge, and the layer was put at the interface by hand. The potentials have no explicit long-range electrostatics. PET-MAD's energies favour large dipoles more than r²SCAN's do, so it probably exaggerates differences between layers. The slab's free faces can set its gap. The melt's height is fixed by an assumed volume for each oxide, which the added thickness mostly repeats.", "note": "This is one small glass. Its step scatters from glass to glass by 0.6 to 1.2 V, depending on the layer, so only the mean of many is a prediction. A state's shares are as the DFT code divides it among the atoms, and another division would give other shares.", "zero_of_the_shifts": "The blank only adds HfO₂ to HfO₂, which should shift nothing, yet its vacuum step lies 0.26 ± 0.05 V from that of the stack with no layer, for an unknown cause. So the zero of these shifts is unsure by about that much, and those from the blank were mostly more negative than the measured ones.", "threshold_shift_of_all_cells_V": {"mean": -0.518, "standard_error": 0.064, "cells": 124, "mean_from_the_stack_with_no_layer": -0.257}, "r2SCAN": {"vacuum_step_hafnia_less_silica_eV": 0.077, "slab_gap_eV": 1.17, "highest_filled_state_shares": {"O": 0.95, "Si": 0.0, "Hf": 0.04, "B": 0.0, "Ce": 0.0}, "lowest_empty_state_shares": {"O": 0.03, "Si": 0.0, "Hf": 0.0, "B": 0.0, "Ce": 0.97}, "threshold_shift_V": -0.811, "largest_force_left_eV_per_angstrom": 0.085, "dopants": {"B": {"effective_coordination_number": 2.99, "oxygen_bond_angstrom": 1.37, "share_of_its_oxygens_on_Si": 0.27, "share_of_its_oxygens_on_Hf": 0.45}, "Ce": {"effective_coordination_number": 3.39, "oxygen_bond_angstrom": 2.115, "share_of_its_oxygens_on_Si": 0.14, "share_of_its_oxygens_on_Hf": 0.57}}, "Si_O_Si_bridges": 44, "oxygens_on_one_Si": 8, "O_O_bonds": 0}, "structure_from_the_learned_potentials": {"cell_angstrom": [10.5, 10.5, 29.0], "elements": "O O Si O O O O O O O Si O O O Si Si O O Si Si O O Si Si O O Si O Si Si O Si Si Si Si Si O Si Si O Si O Si O O O O O Si O O O O O O Si O O O O O O O Si O O Si O O O O O O Hf Hf Hf O O O Hf O O O O O Hf O O O Hf Hf Hf O O O Hf O O O O O Hf O O O O O O O Hf O O O O Hf O Hf O O Hf Hf O O O Hf O O O O O Hf O Hf Hf Hf Hf O Hf O O O Hf O Hf O O B O Ce O O O O O B O O O B O O Ce O Ce Ce B", "tags": "1010001011010010111101101000001110001111111110101111000010000010000101112211222121112211111212222121121221212212111112122111222222211112111222211111111111111111111111", "positions_angstrom": [[8.724, 8.626, 10.092], [10.096, 2.97, 6.058], [1.732, 10.167, 11.174], [10.276, 7.886, 8.181], [8.275, 9.634, 7.537], [0.673, 5.413, 7.299], [8.242, 4.54, 10.496], [6.567, 9.819, 5.393], [1.085, 6.43, 9.78], [0.837, 0.831, 11.849], [7.968, 6.648, 6.407], [7.075, 4.503, 19.635], [10.433, 0.871, 7.602], [6.603, 4.826, 8.399], [6.245, 7.891, 11.376], [10.237, 1.318, 6.047], [6.058, 0.096, 13.803], [9.399, 2.295, 13.014], [9.742, 1.264, 11.859], [1.562, 5.056, 10.423], [8.426, 7.992, 5.551], [3.19, 2.716, 11.183], [5.794, 3.72, 12.48], [3.906, 7.888, 7.957], [4.692, 8.022, 12.021], [9.047, 0.356, 5.423], [1.273, 0.52, 8.433], [5.052, 3.951, 6.577], [8.095, 9.594, 5.925], [8.754, 8.41, 8.489], [5.755, 4.08, 10.883], [4.365, 9.145, 10.782], [3.059, 2.81, 9.561], [2.573, 0.771, 5.893], [4.541, 2.48, 7.028], [5.128, 10.182, 6.058], [3.372, 10.382, 11.094], [1.46, 2.682, 14.939], [8.836, 8.83, 11.717], [7.507, 8.111, 12.334], [6.748, 5.028, 10.015], [5.976, 9.281, 10.493], [2.908, 3.757, 12.42], [2.517, 4.327, 9.319], [0.246, 4.171, 10.836], [2.347, 10.496, 7.329], [6.083, 2.121, 12.651], [4.578, 6.407, 7.808], [9.464, 3.554, 10.04], [2.609, 3.292, 15.963], [6.447, 6.553, 10.494], [9.337, 2.002, 10.445], [7.896, 7.128, 7.976], [5.435, 1.147, 6.74], [3.135, 2.264, 6.232], [9.962, 4.317, 7.02], [8.878, 10.408, 11.985], [4.354, 2.448, 8.634], [2.32, 7.533, 7.718], [6.473, 6.124, 6.049], [8.878, 5.3, 6.297], [1.109, 0.936, 5.212], [3.826, 8.4, 9.472], [0.96, 6.769, 8.193], [9.624, 3.639, 8.467], [4.681, 8.892, 6.943], [5.628, 5.337, 7.2], [1.831, 1.865, 9.121], [3.78, 10.468, 5.134], [10.026, 8.113, 12.544], [1.777, 3.247, 13.439], [1.134, 9.965, 9.66], [5.719, 5.628, 21.856], [6.974, 2.126, 23.437], [9.386, 3.645, 17.01], [3.7, 1.364, 16.058], [8.442, 5.63, 22.042], [5.719, 2.127, 21.855], [5.682, 0.377, 23.812], [2.616, 3.972, 17.899], [5.68, 7.383, 23.811], [8.259, 4.592, 15.542], [7.417, 0.086, 16.359], [1.907, 1.148, 15.117], [0.427, 3.879, 23.804], [9.558, 7.378, 22.33], [1.738, 9.219, 19.359], [10.426, 8.43, 17.542], [7.1, 7.035, 19.802], [4.61, 1.946, 19.396], [10.301, 9.061, 19.455], [6.976, 9.125, 23.437], [4.073, 10.077, 15.027], [3.194, 2.129, 22.051], [5.722, 9.123, 21.854], [9.556, 3.878, 22.329], [0.428, 0.378, 23.804], [9.662, 7.355, 20.233], [8.444, 9.127, 22.043], [3.747, 0.421, 17.779], [6.43, 1.11, 19.285], [4.306, 7.381, 22.342], [1.278, 7.979, 14.23], [8.123, 7.376, 23.86], [2.868, 3.878, 23.863], [4.587, 7.652, 20.126], [5.68, 3.881, 23.812], [10.315, 5.79, 14.172], [8.121, 3.878, 23.856], [1.718, 9.127, 23.437], [9.701, 3.831, 20.221], [0.426, 7.378, 23.804], [4.477, 2.9, 17.519], [2.395, 2.388, 19.255], [5.449, 5.633, 19.564], [4.464, 5.966, 15.116], [0.387, 2.286, 19.654], [0.47, 5.622, 21.848], [1.707, 8.821, 12.064], [1.72, 5.626, 23.436], [6.975, 5.628, 23.437], [9.756, 1.787, 17.985], [5.628, 8.885, 18.136], [4.254, 0.12, 20.253], [9.557, 0.379, 22.331], [3.191, 9.131, 22.051], [2.867, 0.379, 23.866], [3.192, 5.63, 22.05], [0.466, 2.126, 21.849], [8.123, 0.377, 23.859], [4.308, 0.379, 22.342], [9.894, 0.47, 20.155], [7.905, 0.996, 18.033], [3.581, 9.201, 18.884], [7.096, 8.73, 16.707], [4.308, 3.881, 22.34], [10.485, 3.176, 15.353], [6.497, 8.871, 19.91], [4.457, 3.878, 20.134], [0.468, 9.124, 21.849], [8.44, 2.127, 22.043], [1.72, 2.128, 23.435], [2.866, 7.378, 23.864], [8.681, 5.575, 19.693], [2.387, 5.182, 11.805], [4.322, 4.012, 13.123], [5.818, 1.446, 13.803], [3.245, 7.848, 17.248], [9.151, 4.376, 13.547], [6.848, 4.558, 13.34], [5.894, 5.604, 17.521], [8.364, 7.578, 15.807], [0.691, 3.776, 18.091], [8.124, 9.416, 18.696], [5.36, 9.792, 14.654], [9.283, 5.526, 17.807], [3.39, 5.773, 18.549], [5.814, 8.571, 15.088], [0.821, 8.292, 12.995], [7.513, 2.838, 17.208], [1.95, 5.928, 16.739], [3.548, 7.591, 14.854], [5.306, 2.069, 14.933], [6.101, 4.305, 16.024], [10.307, 6.992, 16.103], [2.854, 6.569, 17.54]]}, "structure_after_r2SCAN": {"cell_angstrom": [10.5, 10.5, 29.0], "elements": "O O Si O O O O O O O Si O O O Si Si O O Si Si O O Si Si O O Si O Si Si O Si Si Si Si Si O Si Si O Si O Si O O O O O Si O O O O O O Si O O O O O O O Si O O Si O O O O O O Hf Hf Hf O O O Hf O O O O O Hf O O O Hf Hf Hf O O O Hf O O O O O Hf O O O O O O O Hf O O O O Hf O Hf O O Hf Hf O O O Hf O O O O O Hf O Hf Hf Hf Hf O Hf O O O Hf O Hf O O B O Ce O O O O O B O O O B O O Ce O Ce Ce B", "tags": "1010001011010010111101101000001110001111111110101111000010000010000101112211222121112211111212222121121221212212111112122111222222211112111222211111111111111111111111", "positions_angstrom": [[8.734, 8.614, 10.082], [10.096, 2.97, 6.058], [1.801, 10.148, 11.142], [10.276, 7.886, 8.181], [8.275, 9.634, 7.537], [0.673, 5.413, 7.299], [8.279, 4.536, 10.483], [6.567, 9.819, 5.393], [1.101, 6.428, 9.778], [0.909, 0.798, 11.832], [7.968, 6.648, 6.407], [7.092, 4.456, 19.457], [10.433, 0.871, 7.602], [6.603, 4.826, 8.399], [6.31, 7.896, 11.356], [10.237, 1.318, 6.047], [6.162, 0.008, 13.62], [9.506, 2.219, 13.06], [9.818, 1.231, 11.868], [1.605, 5.061, 10.416], [8.426, 7.992, 5.551], [3.222, 2.702, 11.15], [5.883, 3.67, 12.439], [3.906, 7.888, 7.957], [4.755, 8.024, 11.996], [9.047, 0.356, 5.423], [1.273, 0.52, 8.433], [5.052, 3.951, 6.577], [8.095, 9.594, 5.925], [8.754, 8.41, 8.489], [5.788, 4.083, 10.858], [4.424, 9.145, 10.763], [3.057, 2.81, 9.544], [2.573, 0.771, 5.893], [4.541, 2.48, 7.028], [5.128, 10.182, 6.058], [3.437, 10.392, 11.056], [1.626, 2.678, 14.932], [8.895, 8.812, 11.704], [7.568, 8.095, 12.32], [6.784, 5.028, 10.008], [6.03, 9.273, 10.456], [2.996, 3.745, 12.39], [2.528, 4.328, 9.29], [0.288, 4.175, 10.831], [2.347, 10.496, 7.329], [6.195, 2.071, 12.517], [4.578, 6.407, 7.808], [9.503, 3.548, 10.043], [2.806, 3.242, 15.947], [6.505, 6.556, 10.477], [9.4, 2.005, 10.472], [7.896, 7.128, 7.976], [5.435, 1.147, 6.74], [3.135, 2.264, 6.232], [9.962, 4.317, 7.02], [8.94, 10.386, 11.955], [4.354, 2.448, 8.634], [2.32, 7.533, 7.718], [6.473, 6.124, 6.049], [8.878, 5.3, 6.297], [1.109, 0.936, 5.212], [3.854, 8.397, 9.468], [0.96, 6.769, 8.193], [9.624, 3.639, 8.467], [4.681, 8.892, 6.943], [5.628, 5.337, 7.2], [1.824, 1.875, 9.103], [3.78, 10.468, 5.134], [10.11, 8.098, 12.483], [1.888, 3.24, 13.421], [1.166, 9.954, 9.64], [5.742, 5.557, 21.642], [6.997, 2.055, 23.223], [9.586, 3.592, 16.974], [3.86, 1.291, 15.939], [8.465, 5.56, 21.828], [5.743, 2.056, 21.641], [5.705, 0.307, 23.598], [2.88, 3.83, 17.943], [5.703, 7.312, 23.597], [8.395, 4.458, 15.479], [7.7, 0.059, 16.278], [2.02, 1.129, 15.07], [0.45, 3.808, 23.59], [9.581, 7.308, 22.116], [1.825, 9.341, 19.182], [10.614, 8.419, 17.38], [7.159, 7.003, 19.655], [4.893, 1.82, 19.252], [10.405, 8.993, 19.292], [6.999, 9.054, 23.223], [4.164, 10.033, 14.827], [3.217, 2.058, 21.837], [5.745, 9.053, 21.64], [9.58, 3.808, 22.115], [0.451, 0.307, 23.59], [9.752, 7.277, 20.03], [8.467, 9.057, 21.829], [3.993, 0.332, 17.62], [6.661, 0.846, 19.197], [4.329, 7.31, 22.128], [1.385, 7.955, 14.139], [8.146, 7.306, 23.646], [2.892, 3.808, 23.65], [4.617, 7.61, 19.933], [5.704, 3.81, 23.598], [10.428, 5.763, 14.026], [8.144, 3.808, 23.642], [1.742, 9.057, 23.223], [9.716, 3.718, 19.978], [0.45, 7.308, 23.59], [4.746, 2.773, 17.38], [2.568, 2.18, 19.105], [5.511, 5.638, 19.388], [4.679, 5.946, 14.939], [0.557, 2.22, 19.486], [0.493, 5.552, 21.634], [1.795, 8.771, 11.975], [1.743, 5.556, 23.222], [6.998, 5.558, 23.223], [10.083, 1.706, 17.753], [5.753, 8.8, 17.949], [4.401, 0.04, 20.067], [9.58, 0.309, 22.117], [3.215, 9.06, 21.837], [2.891, 0.308, 23.652], [3.215, 5.559, 21.836], [0.49, 2.056, 21.635], [8.146, 0.306, 23.645], [4.331, 0.309, 22.128], [9.841, 0.43, 19.894], [8.234, 0.882, 17.992], [3.666, 9.136, 18.73], [7.256, 8.719, 16.572], [4.331, 3.81, 22.126], [10.672, 3.225, 15.315], [6.592, 8.889, 19.724], [4.441, 3.83, 19.835], [0.492, 9.053, 21.635], [8.463, 2.057, 21.829], [1.744, 2.057, 23.222], [2.889, 7.308, 23.65], [8.721, 5.524, 19.528], [2.472, 5.174, 11.773], [4.416, 3.946, 13.085], [5.958, 1.361, 13.658], [3.357, 7.837, 17.091], [9.264, 4.324, 13.486], [6.95, 4.477, 13.302], [5.939, 5.566, 17.356], [8.466, 7.478, 15.705], [0.934, 3.796, 18.066], [8.28, 9.264, 18.513], [5.452, 9.722, 14.486], [9.422, 5.485, 17.681], [3.424, 5.767, 18.35], [5.926, 8.545, 14.984], [0.914, 8.258, 12.916], [7.745, 2.74, 17.236], [2.115, 6.0, 16.386], [3.656, 7.503, 14.764], [5.483, 1.97, 14.807], [6.291, 4.182, 15.962], [10.442, 6.951, 15.974], [2.94, 6.544, 17.316]]}, "run_times": ["melt and quench of 2 cells with the learned potential PET-MAD, 64 runs (166 atoms): 3,548 to 6,232 s each on 4 vCPUs (AMD EPYC, Intel Xeon).", "r²SCAN relaxation, 127 runs (166 atoms): 503 to 9,206 s each on 16 vCPUs (AMD EPYC, Intel Xeon).", "HSE06 single point, 4 runs (166 atoms): 653 to 1,732 s each on 16 vCPUs (AMD EPYC, Intel Xeon)."]}